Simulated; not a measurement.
{"formula": "CuGaTe2", "space_group": "I-42d", "property": "core-level shift in X-ray photoemission", "of": {"line": "Cu 2p", "reference": "copper, in space group 225"}, "method": {"name": "r²SCAN without spin–orbit coupling, with a core electron taken out of one atom in a supercell of 64 atoms, and the valence electrons relaxed (ΔSCF). Our own script subtracts the reference crystal's result", "program": "VASP 6.6.1, with our DFT code and pydefect 0.10.1 for a charged supercell's images", "known_error": "In our tests on 31 lines of mostly covalent crystals with a gap and no oxygen or halogen, it missed the measured shifts by 0.3 eV on average, usually too high, and by about 0.9 in diamond, AlN and ZnS, while in ionic oxides most shifts were about 1 eV too high."}, "notes": ["The hole leaves the supercell charged. The screening part includes a correction of +0.15 eV for its periodic images, with the electrons' permittivity of 11.5 that our DFT code gives in r²SCAN.", "Counted from the valence band's top, as the known error's measurements of such crystals are too, a shift tells as much of that top as of the atom's charge. Counted from the Fermi level, as most spectra are, the line would lie higher by up to that top's real distance from the conduction band. The top is r²SCAN's, whose error differs between kinds of state, so a small shift between two crystals with unlike tops may be the functional's.", "If the valence band's top is mainly of the p states of Te, spin–orbit coupling would raise it, and the shift with it, by tenths of an eV.", "A positive shift is a higher binding energy than the reference's. The initial-state part is from the level's depth in the ground state, and the screening part is positive where the hole is screened less well than in the reference. Satellites, vibrations and surfaces are left out.", "The level's depth is from the crystal's own cell, and the screening part from two runs of the supercell with the same settings, with the hole and without. There the hole's atom is a species of its own, and the others may have softer PAW files.", "The reference was calculated at its measured structure.", "The remaining notes are on the crystal's structure and ground state.", "r²SCAN+rVV10 puts Cu's and Ag's filled d levels too high, so such a compound's gap is typically 0.6 to 1.1 eV too narrow, and can close.", "With spin–orbit coupling a gap in r²SCAN+rVV10 is usually too narrow, so it needn't be nearer the real one than the gap without."], "caution": "The crystal's structure or ground state is in some doubt; see the notes after the results.", "values": {"binding_energy_from_the_valence_band_top_eV": 932.79, "binding_energy_shift_eV": 0.09, "initial_state_part_eV": -0.78, "screening_part_eV": 0.87, "counted_from": "the valence band's top", "reference_counted_from": "the Fermi level"}, "structure": {"cell": {"a": 5.998, "c": 11.964}, "sites": [["Cu", "4a", 0, 0, 0], ["Ga", "4b", 0, 0, 0.5], ["Te", "8d", 0.2383, 0.25, 0.125]], "relaxed_in": "r²SCAN+rVV10", "starting_structure": "a calculated one from the Materials Project"}, "ground_state": {"method": "r²SCAN+rVV10", "program": "our DFT code", "energy_above_hull_meV_per_atom": 0, "magnetic_order": "none"}, "notes_on_the_results": {"notes": ["The remaining notes are on the crystal's structure and ground state.", "Learned potentials relaxed some other structures of this formula and put them higher, and DFT didn't calculate them, so one may still be lower."]}, "run_times": {"this_property": ["Our DFT code, r²SCAN DFPT permittivity and Born charges with their ground state (8 atoms, 147 k-points, 147-point k-mesh for the density and further k-points of its own for the field's response): 58 s on 16 vCPUs (Intel Xeon).", "pydefect, image-charge correction: 2 s on 4 vCPUs (AMD EPYC).", "Its runs, timed or not, include those on its reference."]}}